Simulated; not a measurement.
{"formula": "InN", "space_group": "P6_3mc", "property": "relaxed structure and ground state", "method": {"name": "revPBE+D3", "program": "dft", "in_general": "The crystal is relaxed with density functional theory in a plane-wave PAW code, using revPBE+D3, with spin. That is revPBE, a GGA functional, with the D3(BJ) correction for dispersion forces. DFT starts from a learned potential's guess (PET-MAD or PET-OMat) where that lies near the starting structure, and from the starting structure too where the guess goes far. A few collinear magnetic orders are tried wherever a moment survives, and the relaxation keeps the starting symmetry unless such an order lowers it. All this is at 0 K, for perfectly ordered crystals, without zero-point energy, spin–orbit coupling or a Hubbard U."}, "values": {"volume_Å3_per_atom": 15.7, "density_g_per_cm3": 6.81, "formation_energy_eV_per_atom": 0.068, "band_gap_eV": 0.0, "magnetic_order": "none"}, "structure": {"cell": {"a": 3.553, "c": 5.744}, "sites": [["In", "2b", "1/3", "2/3", 0], ["N", "2b", "1/3", "2/3", 0.3786]], "relaxed_in": "revPBE+D3", "starting_structure": "a measured one from the Crystallography Open Database", "before_relaxation": {"space_group": "P6_3mc", "cell": {"a": 3.533, "c": 5.693}, "sites": [["In", "2b", "1/3", "2/3", 0], ["N", "2b", "1/3", "2/3", 0.375]]}}, "measured": ["Measured at an unlisted temperature: a = 3.533 Å and c = 5.693 Å (Juza and Hahn, Zeitschrift für anorganische und allgemeine Chemie, 1938; COD 1010169). Cells that old were often given in kX units, and so may be 0.2% too short. The relaxed volume is 2.0% larger. In the measured cell, the relaxed fractional coordinates put every atom within 0.01 Å of its measured place."], "notes_on_the_results": {"notes": ["Relaxed InN: space group P6_3mc, 4 atoms in the primitive cell, 15.70 Å³ per atom, 6.81 g/cm³", "Neighbours: In has 4 N at 2.17 Å [InN₄ tetrahedron]. N has 4 In at 2.17 Å. The shortest In–In distance is 3.53 Å.", "Formation energy: 0.068 eV per atom, from fcc In (space group Fm-3m, not its usual form) and N₂ molecules.", "Magnetism: no moments survive from a start with parallel spins.", "Band gap (revPBE+D3): none, or under 0.05 eV, as the valence and conduction bands touch or nearly do. The density of states at the Fermi level, averaged over about 0.1 eV, is under 0.02 per eV per atom."]}, "run_times": {"this_calculation": ["revPBE+D3 single point, 3 runs (4 atoms): from 2 s (600 k-points, light settings) to 5 s (600 k-points, spin-polarised, light settings) on 4 vCPUs (Intel Xeon), summing to 10 s.", "revPBE+D3 relaxation, 2 runs (4 atoms, 4 steps): 9 s (847 k-points) and 37 s (4,332 k-points) on 4 vCPUs (Intel Xeon).", "revPBE+D3 single point with band energies, 3 runs (4 atoms, 847 k-points): from 2 s (bands at 3 k-points) to 15 s (bands at 870 k-points) on 4 vCPUs (Intel Xeon), summing to 24 s.", "s-dftd3, D3 dispersion energies at several volumes (4 atoms): 1 s on 4 vCPUs (AMD EPYC).", "Together these used 5.4 vCPU-minutes."]}}